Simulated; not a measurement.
{"what": "The passage of one Cd atom through graphene with a divacancy whose 4 rim atoms are replaced by N and O in turn.", "series": ["Metals through graphene with a divacancy whose 4 rim atoms are replaced by N and O in turn (the metal changes)", "Cd through openings in graphene (the opening changes)"], "method": "Plane-wave PAW DFT in our DFT code, with a smooth cutoff about 540 eV, Gaussian smearing of 0.05 eV, a dipole correction and a search for lower electronic states at each minimum and top. Structures, and every value that names no other method, are from r²SCAN+rVV10 on a shifted 2×2 k-mesh, at its own lattice constant. The values of HSE06+rVV10, rev-vdW-DF2, RPBE are single points at those structures, and not their own minima or saddles. HSE06's rVV10 has our DFT code's own fitted damping. RPBE has no dispersion. Each value under energies includes the change that r²SCAN+rVV10 gave on a shifted 4×4 k-mesh. The periodic cell is neutral, with one guest, and the sheet free-standing, with no substrate, metal film or field. Energies are static, with no zero-point or thermal terms, and with collinear spin and no spin–orbit coupling.", "search": "The learned potential PET-MAD-S 1.6 proposed the structures: it dropped the atom on up to ten spots of each face (or of one, where they're alike) and put it at 16 random places in the sheet, all within 2.5 Å of the defect's middle, and relaxed 8 ways through, of which 2 had their minima relaxed in DFT. The minima and tops given here were then relaxed in r²SCAN+rVV10, with every atom free and the cell fixed, the tops by a climbing elastic band. The atom was also dropped into the widest channel in r²SCAN+rVV10 itself. The path is the lowest over all those hops, which may be joined through copies by symmetry. Hops that looked far lower than the highest weren't climbed. No path was tried on which the atom stays behind in place of one of the sheet's, so a lower route may exist. The landings and the path were chosen on the coarser k-mesh. In choosing the deepest minimum, one more within 0.15 eV of the lowest was also compared on the finer one.", "lab_check": "The barriers are unchecked, as we found no measured one for a metal's passage through a known opening. Against related measurements, mostly on supported sheets or bulk crystals, r²SCAN+rVV10 missed two of our marks. Taking a top under the free atom's energy plus 0.3 eV as passable, it gave 4 of 5 reported outcomes (3 of them inferred with DFT's help), but not the only one that was blocked, Au at bilayer silica. For K on graphene it gave a binding 46% (0.46 eV) stronger, and a height just over 7% lower, than those on graphite, against marks of 25% and 7%. It met our marks on 6 bond lengths in graphene's holes (1.2% off on average; 4 are EXAFS fits of N-doped carbon powders) and on adatoms' sites and magnetism (5 of 6 right, but not Co's site).", "known_errors": "The search can miss a lower path or minimum. A second one, with other random starts and twice the effort, moved 5 of 58 random cases' barriers by over 0.1 eV: one down by 0.4 eV (53%), and four up by 8 to 14%. Another learned potential led DFT to a barrier over 0.1 eV lower in 2 of 27 (by 4 to 5%), and to such a deeper minimum in 1 of 28 (by 7% of its binding). Cells about twice as large moved 10 barriers by 0.05 eV on average (1.5% of their mean, but 45% of the smallest), and their binding energies by up to 7%, though the cases that depend most on the k-mesh weren't among them. In 4 cases VASP, on the same structures, differed by up to 0.02 eV in the barrier (at most 8%) and up to 0.13 eV in the binding energy (29% of that one).", "definitions": "A minimum counts if the guest has pulled none of the sheet's atoms from its place and lies within 3.3 Å of the defect's axis, or else only where no other was found. A landing is the lowest such one that an atom dropped from that side relaxed into, which can lie within the sheet, or at which the proposed paths stopped at over 0.5 Å from the middle on that side, if the way from there has the same top. A barrier is the path's top over that landing, so it leaves out the energy to get away again afterwards. The binding energy is the free atom's and the empty sheet's, less that of the deepest minimum that counts, which needn't lie on the path. A height is over the sheet's middle plane, as that lies about the atom. The solid metal is hcp Cd.", "doubts": ["Some of these results are doubtful; see the notes after them."], "empty_sheet": {"cell": "C66O2N2", "unstrained_lattice_constant_A": 2.455, "faces_are_alike": true, "widest_straight_channel_radius_to_the_nuclei_A": 1.89, "buckling_A": 0.01, "cell_moment_muB": {"r²SCAN+rVV10": 0.0, "HSE06+rVV10": 0.0, "rev-vdW-DF2": 0.0, "RPBE": 0.0}, "work_function_of_the_upper_face_eV": 4.34, "about": "This is the lowest form that was found from starts near the plain cut. One whose atoms have hopped to other sites could be lower.", "largest_move_as_the_opening_relaxed_A": 0.11}, "free_atom_moment_muB": {"r²SCAN+rVV10": 0.0, "HSE06+rVV10": 0.0, "rev-vdW-DF2": 0.0, "RPBE": 0.0}, "energies": {"barrier_from_above_eV": {"r²SCAN+rVV10": 1.31, "HSE06+rVV10": 1.19, "rev-vdW-DF2": 1.33, "RPBE": 1.53}, "binding_energy_eV": {"r²SCAN+rVV10": 0.26, "HSE06+rVV10": 0.06, "rev-vdW-DF2": -0.3, "RPBE": -0.98}, "top_over_the_free_atom_eV": {"r²SCAN+rVV10": 1.05, "HSE06+rVV10": 1.13, "rev-vdW-DF2": 1.63, "RPBE": 2.52}, "deepest_minimum_over_the_solid_metal_eV": {"r²SCAN+rVV10": 1.07}, "top_over_the_solid_metal_eV": {"r²SCAN+rVV10": 2.37}, "deepest_minimum_over_an_adatom_on_the_perfect_sheet_eV": {"r²SCAN+rVV10": -0.08, "HSE06+rVV10": 0.12, "rev-vdW-DF2": 0.44, "RPBE": 0.87}, "top_over_an_adatom_on_the_perfect_sheet_eV": {"r²SCAN+rVV10": 1.22, "HSE06+rVV10": 1.3, "rev-vdW-DF2": 1.77, "RPBE": 2.4}}, "agreement": {"barrier_from_above": "The 4 functionals span 0.34 eV (26% of r²SCAN+rVV10's value), and agree on the sign.", "binding_energy": "The 4 functionals span 1.24 eV (477% of r²SCAN+rVV10's value), and differ in sign.", "top_over_the_free_atom": "The 4 functionals span 1.47 eV (140% of r²SCAN+rVV10's value), and agree on the sign."}, "rates": {"about": "log₁₀ of the passages a second of an atom at the upper landing, by Arrhenius's law with an assumed, and not calculated, attempt frequency of 10¹³ per second. It leaves out getting away on the far side, and the atom's leaving by easier ways.", "at_100_C": {"r²SCAN+rVV10": -4.7, "HSE06+rVV10": -3.1, "rev-vdW-DF2": -5.0, "RPBE": -7.7, "spread_in_decades": 4.6}, "at_400_C": {"r²SCAN+rVV10": 3.2, "HSE06+rVV10": 4.1, "rev-vdW-DF2": 3.0, "RPBE": 1.5, "spread_in_decades": 2.5}}, "landing_from_above": {"height_A": 1.52, "nearest_neighbours_A": {"N": [2.35, 2.36], "O": [2.47, 2.47]}, "guest_hirshfeld_moment_muB": 0.76, "guest_bader_charge_e": 0.68, "largest_move_of_a_sheet_atom_A": 0.17, "cell_moment_muB": {"r²SCAN+rVV10": 1.0, "HSE06+rVV10": 1.0, "rev-vdW-DF2": 1.0, "RPBE": 1.0}, "work_function_of_the_upper_face_eV": 3.88}, "top_of_the_path": {"height_A": -0.01, "nearest_neighbours_A": {"N": [2.0, 2.0], "O": [2.18, 2.18]}, "guest_hirshfeld_moment_muB": 0.0, "guest_bader_charge_e": 1.25, "largest_move_of_a_sheet_atom_A": 0.77, "cell_moment_muB": {"r²SCAN+rVV10": 0.0, "HSE06+rVV10": 0.0, "rev-vdW-DF2": 0.0, "RPBE": 0.0}, "work_function_of_the_upper_face_eV": 3.79, "energy_of_bending_the_sheet_alone_eV": 1.54}, "path": {"about": "From above to below, in r²SCAN+rVV10, without the finer mesh. Energies count from the landing from above, and the images' include the smearing's entropy.", "steps": [{"minimum_eV": 0.0, "height_A": 1.52, "nearest_neighbours_A": {"N": [2.35, 2.36], "O": [2.47, 2.47]}}, {"hop": "climbed", "top_eV": 0.2, "images_height_A": [1.52, 1.66, 1.94, 2.48, 2.6], "images_eV": [0.0, 0.05, 0.19, 0.09, 0.08], "images_cell_moment_muB": [1.0, 1.0, 0.3, 0.0, 0.0]}, {"minimum_eV": 0.08, "height_A": 2.6, "nearest_neighbours_A": {"N": [3.2, 3.21], "O": [3.25, 3.25]}}, {"hop": "climbed", "top_eV": 1.34, "images_height_A": [2.6, 2.37, 1.59, 0.88, -0.01, -0.9, -1.64, -2.48, -2.6], "images_eV": [0.08, 0.14, 0.44, 0.95, 1.34, 0.94, 0.41, 0.13, 0.08], "images_cell_moment_muB": [0, 0, 0, 0, 0, 0, 0, 0, 0]}, {"minimum_eV": 0.08, "height_A": -2.6, "nearest_neighbours_A": {"N": [3.2, 3.21], "O": [3.25, 3.25]}}, {"hop": "a copy of another by symmetry", "top_eV": 0.2, "images_height_A": [-2.6, -2.48, -1.94, -1.66, -1.52], "images_eV": [0.08, 0.09, 0.19, 0.05, 0.0], "images_cell_moment_muB": [0.0, 0.0, 0.3, 1.0, 1.0]}, {"minimum_eV": 0.0, "height_A": -1.52, "nearest_neighbours_A": {"N": [2.35, 2.36], "O": [2.47, 2.47]}}], "crosses_this_far_from_the_axis_A": 0.0, "higher_paths_tops_eV": [1.61]}, "structures": {"about": "Cartesian positions in Å, from r²SCAN+rVV10, of the guest and of 24 of the sheet's atoms about its way.", "cell": [[14.728, 0.0, 0.0], [-7.364, 12.755, 0.0], [0.0, 0.0, 14.0]], "empty": ["C -1.78 2.49 0.00", "O -0.57 1.84 0.00", "C -1.82 3.90 0.00", "C 1.82 -3.90 0.00", "O 0.57 -1.84 0.00", "C 1.78 -2.49 0.00", "N 1.84 0.41 0.00", "C 2.99 -0.27 0.00", "C 0.62 2.51 0.00", "C 1.84 1.75 0.00", "C 0.63 3.90 0.00", "C 2.97 -1.73 0.00", "C 4.28 0.38 0.00", "C 3.06 2.50 0.00", "C 4.29 1.79 0.00", "C -4.28 -0.38 0.00", "C -4.29 -1.79 0.00", "C -3.06 -2.50 0.00", "C -2.99 0.27 0.00", "N -1.84 -0.41 0.00", "C -2.97 1.73 0.00", "C -0.63 -3.90 0.00", "C -1.84 -1.75 0.00", "C -0.62 -2.51 0.00"], "landing_from_above": ["Cd 0.00 0.00 1.58", "C -1.79 2.51 0.05", "O -0.57 1.86 0.05", "C -1.82 3.90 0.01", "C 1.82 -3.91 0.01", "O 0.57 -1.86 0.05", "C 1.79 -2.51 0.05", "N 1.83 0.43 0.16", "C 2.99 -0.28 0.10", "C 0.64 2.54 -0.01", "C 1.84 1.79 0.03", "C 0.63 3.93 -0.05", "C 2.97 -1.73 0.09", "C 4.27 0.37 0.04", "C 3.07 2.51 -0.03", "C 4.29 1.79 0.00", "C -4.27 -0.37 0.04", "C -4.29 -1.79 0.00", "C -3.07 -2.51 -0.03", "C -2.99 0.28 0.10", "N -1.83 -0.43 0.16", "C -2.97 1.73 0.09", "C -0.63 -3.93 -0.04", "C -1.84 -1.79 0.04", "C -0.64 -2.54 0.00"], "top_of_the_path": ["Cd 0.00 0.00 0.00", "C -1.82 2.53 -0.30", "O -0.60 1.96 -0.74", "C -1.83 3.92 -0.26", "C 1.83 -3.92 0.26", "O 0.59 -1.96 0.76", "C 1.82 -2.53 0.32", "N 1.91 0.45 -0.37", "C 3.04 -0.29 -0.12", "C 0.67 2.58 -0.51", "C 1.87 1.83 -0.41", "C 0.64 3.96 -0.39", "C 2.97 -1.73 0.09", "C 4.28 0.37 -0.12", "C 3.09 2.53 -0.28", "C 4.30 1.80 -0.18", "C -4.28 -0.37 0.13", "C -4.30 -1.80 0.19", "C -3.09 -2.53 0.29", "C -3.03 0.29 0.14", "N -1.91 -0.45 0.39", "C -2.97 1.73 -0.07", "C -0.64 -3.96 0.39", "C -1.87 -1.83 0.42", "C -0.67 -2.59 0.53"]}, "notes_on_the_results": {"doubts": ["The finer k-mesh moved r²SCAN+rVV10's binding energy from 0.35 to 0.26 eV, so it probably depends on the cell's size too."]}, "run_times": ["relaxation with r²SCAN+rVV10 in our DFT code (2 atoms): 4 s on 8 vCPUs (AMD EPYC).", "starting structures, relaxed by the learned potential PET-MAD-S 1.6 (70 atoms): 54 s on 4 vCPUs (AMD EPYC).", "r²SCAN+rVV10 relaxations in our DFT code, with searches for lower electronic states, 9 runs (70 to 71 atoms): 152 to 1,313 s each on 16 vCPUs (AMD EPYC, AMD EPYC 9755, Intel Xeon).", "a search for resting places and paths, by the learned potential PET-MAD-S 1.6 (71 atoms): 466 s on 8 vCPUs (Intel Xeon).", "r²SCAN+rVV10 climbing elastic band in our DFT code, with a search for lower electronic states at its top, 4 runs (71 atoms): 343 to 2,103 s each on 16 vCPUs (AMD EPYC, AMD EPYC 9755, Intel Xeon).", "single points in our DFT code, with searches for lower electronic states, by r²SCAN+rVV10, rev-vdW-DF2, RPBE, 5 runs (1 to 71 atoms): 30 to 789 s each on 16 vCPUs (AMD EPYC, AMD EPYC 9755).", "HSE06+rVV10 single point in our DFT code, started from r²SCAN+rVV10's, with searches for lower electronic states, 3 runs (1 to 71 atoms): 18 to 41 s each on one H100.", "single points in our DFT code, with searches for lower electronic states, by r²SCAN+rVV10 (70 atoms): 513 s on 16 vCPUs (Intel Xeon).", "HSE06+rVV10 single point in our DFT code, started from r²SCAN+rVV10's, with searches for lower electronic states (70 atoms): 43 s on one H200.", "r²SCAN+rVV10 relaxation of the solid metal in our DFT code (2 atoms): 16 s on 8 vCPUs (Intel Xeon)."]}